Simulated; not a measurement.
{"step": "MoN(PF3)3* → Mo(PF3)3* + N*", "face": "β-Mo₂N(001)", "about": "Part of a network of reactions for the thermal atomic layer deposition of Mo2N on itself. The slab was cut from the crystal at rev-vdW-DF2's lattice (a = 4.244, c = 7.987 Å), and is 10.3 Å thick, with its lowest 67% of atoms held and Mo and N outermost. In rev-vdW-DF2 it had the lowest surface energy of 12 endings with the film's own formula, of 8 low-index faces that aren't polar, each in its smallest cell. In rev-vdW-DF2's tests of this slab with Cl, CO and an adatom, a finer k-mesh than the energies' moved an energy of adsorption by up to 0.03 eV (1.3%), a wider cell (where the site was the same) by 0.01 eV (0.4%), and more held layers by 0.01 eV (0.6%), where the percentages are of those energies' mean size. In rev-vdW-DF2 3.5% of the bulk crystal's phonon modes are imaginary, down to 125i cm⁻¹, so it may distort, though this slab didn't. By that functional's static energies this ending would take up more N wherever the film is stable, so a lone fragment here binds to a face that would probably be partly covered. Vibrations are taken on a rigid slab, so by the reduced mass the stretch of a bond to one of its N, other than H's, can be a quarter or more too low. The film is taken to be this form of the crystal, though it may grow in another, or be amorphous.", "method": "Plane-wave PAW DFT in our DFT code. rev-vdW-DF2 made the structures and vibrations, from starts that learned potentials proposed, and r²SCAN+rVV10, optB88-vdW and RPBE are single points on those structures. optB88-vdW is close kin to rev-vdW-DF2, so their agreement shows little, and RPBE has no dispersion, so it binds large fragments too weakly. A star marks what is adsorbed. Each fragment is alone in its cell on a clean face, where a film that grows is crowded and rough. Energies are electronic, with no zero-point energy unless they say so. The slab is Mo108N54, with its lowest 108 atoms held, in a cell of 1.62 nm² by 27.5 Å, with a dipole correction. Its k-mesh is 2×2 shifted for structures and 2×2 shifted for energies, which are extrapolated from a Gaussian smearing of 0.2 eV. Each energy had a search for lower electronic states. rev-vdW-DF2's also tested for a magnet, and the other methods have spin only where it found one. Wavenumbers are with the slab held still, so by the reduced mass the stretch of a bond to one of its atoms is too low, by up to about half where that atom is much the lighter. Reactants and products are each at their lowest found, and apart, from runs that aren't among those timed here. Atoms count as bonded within 1.22 times the sum of their covalent radii plus 0.1 Å, and hollows of different stacking aren't told apart.", "search": "The learned potential PET-MAD began 18 scans and 40 guesses with the bonds half made, and refined the lowest, which it also tried at 24 other places. Another learned potential climbed from 32 copies of the lowest tops. DFT tried 4 of the lowest paths, and a lower one may exist. Moves between sites and conformers are taken to be faster than the step. One calculator jumped between all these structures, which is the likely cause of any warning on its trajectory's energy.", "known_errors": ["Against 15 barriers of small molecules on Ru, Rh, Ir and NiAl, derived from measurements (three are those of functionals that match molecular beams, one of them RPBE), the mean absolute error was 0.41 eV (46% of the mean size) in rev-vdW-DF2, 0.50 (55%) in r²SCAN+rVV10, 0.35 (39%) in optB88-vdW and 0.16 (18%) in RPBE. On average rev-vdW-DF2 put the 7 from the gas 0.56 eV (77%) too low, the 5 splittings on the surface 0.29 eV (31%) too low and the 3 recombinations 0.28 eV (22%) too high. In rev-vdW-DF2, 29 differences between them of over 0.2 eV (0.87 on average) were 58% off, and 86% had the right sign. So rev-vdW-DF2 missed our pass mark (0.2 eV and 25%, with differences under 50% off and 85% right in sign). RPBE met it. Trends between faces are barely tested. No measured case had a halogen, a precursor or a large ligand, or was on Mo or a silicide.", "In all 26 whole reactions that were checked against tabulated enthalpies (of metal halides, carbonyls and RuO₄), all four methods put the way from the gaseous precursor to the film too far uphill, by a mean 1.6 to 1.9 eV a molecule (47% to 57% of the mean size). Their spread doesn't show this error, and how it's shared among the steps is unknown.", "A random 162 steps were searched again on PET-MAD alone, about three times as hard and from another seed. In rev-vdW-DF2 its top was over 0.1 eV lower (about 14% of a typical barrier) in 24, and that much higher in 11. Only 10 of the lower ones were converged saddles that lead to the products, and those were at most 0.5 eV lower.", "As a test of the program alone, VASP made r²SCAN+rVV10 single points on the same structures for 1099 steps of smaller fragments without spin. Its barriers differed from our DFT code's by a mean 0.004 eV (0.6% of their mean size), and by at most 0.03."], "outcome": "The top is a saddle that was converged on DFT's forces, with a negative curvature along its mode. DFT relaxations from its two sides gave the structures before and after it. Those could stop at 0.05 eV/Å, so either may be a shelf and no true minimum.", "top_above_the_reactants_eV": {"rev-vdW-DF2": 0.15, "r²SCAN+rVV10": 0.15, "optB88-vdW": 0.14, "RPBE": -0.08, "range": "0.23 eV, 177% of their mean size (0.01 eV without RPBE)"}, "reaction_energy_eV": {"rev-vdW-DF2": -0.32, "r²SCAN+rVV10": -0.25, "optB88-vdW": -0.31, "RPBE": -0.57, "range": "0.32 eV, 88% of their mean size (0.07 eV without RPBE)", "signs": "agree"}, "rates": {"about": "By transition-state theory, at kT/h over the highest in free energy of the top and the two sides, with no tunnelling, diffusion or count of equivalent paths. Where two fragments meet, a constant is per site, and is to be multiplied by both coverages. The adsorbate's atoms vibrate harmonically on a rigid slab, with imaginary modes and those under 50 cm⁻¹ raised to that, which understates the entropy of what is loosely bound.", "°C": [200, 300, 400], "forward": {"rev-vdW-DF2_zero_point_change_to_the_top_eV": -0.01, "rev-vdW-DF2_prefactor_over_the_top_at_300_°C_per_s": "1.4e+13", "log10_rate_constant_per_s": {"rev-vdW-DF2": [11.5, 11.8, 12.0], "r²SCAN+rVV10": [11.6, 11.9, 12.1], "optB88-vdW": [11.6, 11.9, 12.1], "RPBE": [13.0, 13.1, 13.1], "range": [1.5, 1.3, 1.1], "range_without_RPBE": [0.1, 0.1, 0.1]}}, "backward": {"rev-vdW-DF2_zero_point_change_to_the_top_eV": 0.0, "rev-vdW-DF2_prefactor_over_the_top_at_300_°C_per_s": "2.4e+12", "log10_rate_constant_per_s": {"rev-vdW-DF2": [7.3, 8.1, 8.8], "r²SCAN+rVV10": [8.1, 8.9, 9.4], "optB88-vdW": [7.5, 8.3, 8.9], "RPBE": [6.1, 7.2, 8.1], "range": [2.0, 1.7, 1.3], "range_without_RPBE": [0.8, 0.8, 0.6]}}}, "in_rev-vdW-DF2": {"apart": {"MoN(PF3)3*": "Mo to 3 Mo and 1 N; F to 1 Mo (×3); N to 3 Mo", "Mo(PF3)3*": "Mo to 4 Mo and 1 N; P to 1 Mo; F to 1 Mo", "N*": "N to 4 Mo"}, "along_the_path": {"before": {"eV_against_the_top_on_the_structures_mesh": -0.11, "parting_Mo1–N14_Å": 2.2, "bonded": "Mo to 4 Mo and 1 N; F to 1 Mo; P to 1 Mo; N to 2 Mo"}, "top": {"eV_against_the_top_on_the_structures_mesh": 0.0, "parting_Mo1–N14_Å": 2.78, "bonded": "Mo to 4 Mo and 1 N; F to 1 Mo; P to 1 Mo; N to 3 Mo"}, "after": {"eV_against_the_top_on_the_structures_mesh": -0.39, "parting_Mo1–N14_Å": 3.85, "bonded": "Mo to 4 Mo and 1 N; F to 1 Mo; P to 1 Mo; N to 4 Mo"}}, "at_the_top": {"bonds_to_the_slab_Å": {"Mo1–N(s)": [2.05], "Mo1–Mo(s)": [2.91, 2.92, 3.07, 3.08], "F6–Mo(s)": [2.43], "P7–Mo(s)": [3.03], "N14–Mo(s)": [1.94, 2.09, 2.32]}, "own_bonds_Å": {"Mo1–P3": 2.31, "F2–P3": 1.6, "P3–F4": 1.59, "P3–F5": 1.59, "Mo1–P7": 2.27, "F6–P7": 1.71, "P7–F8": 1.6, "P7–F9": 1.6, "Mo1–P11": 2.32, "F10–P11": 1.58, "P11–F12": 1.59, "P11–F13": 1.59}, "bader_charge_e": -1.55, "bader_charges_e": {"Mo1": 0.64, "F2": -0.81, "P3": 2.14, "F4": -0.79, "F5": -0.8, "F6": -0.81, "P7": 1.88, "F8": -0.79, "F9": -0.81, "F10": -0.79, "P11": 2.18, "F12": -0.81, "F13": -0.81, "N14": -1.17}, "work_function_eV": {"clean": 4.16, "with_it": 5.07}, "d_band_centre_of_the_bonded_atoms_when_clean_eV": -0.33, "largest_move_of_a_slab_atom_Å": 0.28, "wavenumbers_cm-1": "52i 20 31 37 46 46 51 61 82 92 100 142 147 182 183 196 200 206 217 278 301 319 335 337 352 356 366 376 390 472 482 490 505 530 735 760 764 776 782 790 796 840", "structure_Å": "Mo1 0.00 0.00 1.76; F2 -2.83 -1.50 2.89; P3 -1.80 -0.30 3.17; F4 -1.61 -0.61 4.71; F5 -2.92 0.82 3.33; F6 1.97 -3.01 1.96; P7 0.73 -1.99 2.57; F8 1.43 -2.04 4.01; F9 -0.24 -3.23 2.85; F10 1.26 0.97 4.82; P11 1.38 1.13 3.25; F12 1.36 2.72 3.20; F13 2.96 0.94 3.19; N14 -1.53 2.11 0.78; Mo(s) 0.10 -1.95 -0.39; Mo(s) 0.08 2.28 -0.30; N(s) 0.15 0.13 -0.28; Mo(s) -2.13 0.36 -0.21; Mo(s) 2.33 0.23 -0.24; Mo(s) 2.21 -4.00 -0.24; Mo(s) -1.96 4.16 -0.21"}}, "notes": ["Whatever has over nine atoms other than H is in a wider cell than the rest. Each energy is taken against its own cell's clean slab.", "In RPBE the top lies below the reactants or the products, so the barrier is only the rise to the higher of those."], "doubts": ["Some of these results are doubtful; see the notes after them."], "notes_on_the_results": {"doubts": ["MoN(PF3)3* had the program's warning on its electronic state: density in vacuum."]}, "run_times": ["a search for a fragment's poses with the learned potential PET-MAD (176 atoms): 2,929 s on 16 vCPUs (Intel Xeon).", "a search for a step's saddles with the learned potential PET-MAD (176 atoms): 3,592 s on 16 vCPUs (AMD EPYC).", "rev-vdW-DF2 search for a saddle and its ends in our DFT code, with the learned potential PET-MAD choosing the steps, 2 runs (176 atoms): 2,675 to 2,793 s each on 16 vCPUs (AMD EPYC, Intel Xeon).", "rev-vdW-DF2 relaxation of a slab in our DFT code (162 atoms): 446 s on 16 vCPUs (Intel Xeon).", "rev-vdW-DF2 single point on a slab in our DFT code, with a search for lower electronic states, 2 runs (162 atoms): 73 to 807 s each on 16 vCPUs (AMD EPYC, Intel Xeon).", "r²SCAN+rVV10 single point on a slab in our DFT code, with a search for lower electronic states, 2 runs (162 to 176 atoms): 229 to 1,007 s each on 16 vCPUs (AMD EPYC, Intel Xeon).", "optB88-vdW single point on a slab in our DFT code, with a search for lower electronic states, 2 runs (162 to 176 atoms): 88 to 94 s each on 16 vCPUs (AMD EPYC, Intel Xeon).", "RPBE single point on a slab in our DFT code, with a search for lower electronic states, 2 runs (162 to 176 atoms): 63 to 68 s each on 16 vCPUs (AMD EPYC).", "searches for saddles and their ends with a learned potential, and not DFT (176 atoms): 37 s on one shared H100.", "a run of our DFT code that needed more memory (176 atoms): 589 s on 16 vCPUs (AMD EPYC).", "rev-vdW-DF2 single point on a slab in our DFT code, with a search for lower electronic states (176 atoms): 291 s on 32 vCPUs (AMD EPYC).", "rev-vdW-DF2 force constants of an adsorbate by finite differences in our DFT code, 3 runs (176 atoms): 1,209 to 2,097 s each on 16 vCPUs (AMD EPYC)."]}